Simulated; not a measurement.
{"defect": "W in place of Mo", "place": "in the electrode's outer plane at interface 1", "stack": "monoclinic HfO₂(010) between Mo(110) electrodes with 5.6 more O per nm²", "series": ["The electrode's outermost Mo site at interface 1, in a stack of monoclinic HfO₂(010) between Mo(110) electrodes with 5.6 more O per nm², by what takes it", "W in place of Mo, in a stack of monoclinic HfO₂(010) between Mo(110) electrodes with 5.6 more O per nm², by its depth"], "model": "The clean cell has 255 atoms and an area of 107 Å², with sides of 10.6 and 10.2 Å. It repeats the electrode and the oxide with no vacuum, so it's a shorted capacitor with two interfaces, whose outer planes of metal are 21.5 Å apart. The electrode is 5 atomic planes of bcc Mo(110). It's strained by +2.5% and −1.0% in the plane, to fit the oxide, which has r²SCAN's lattice. The oxide has 6 O atoms beyond its formula for each interface. From interface 1 to 2, its planes of 8 cations have 14, 16, 16, 16, 16, 16, 16 and 14 O atoms before, between and after them. The learned potential PET-MAD annealed its faces from 2200 K, with springs that kept the electrode whole and the layers from mixing. r²SCAN took the lowest of 3 such stacks, tried 14 local disturbances on it (none of the last round lowered it by over 0.06 eV), and relaxed its atoms and period. It is one model, and a real interface has many structures.", "method": "Plane-wave PAW DFT, with waves that fade out about a cutoff of 510 eV and end at 561, a shifted 2×2×1 k-mesh and 0.2 eV of Gaussian smearing, extrapolated to none. The meta-GGA r²SCAN relaxed all the atoms. The screened hybrid HSE06, the meta-GGA LAK and the GGA PBEsol are single points on its structures. Each functional's last run had a search for lower electronic states, and a free spin unless a note says otherwise. A hybrid gives the oxide the widest gap of these, and is the least suited to the metal. The learned potential PET-MAD relaxed 11 starts at this site. r²SCAN relaxed 1 of the resulting forms. Before r²SCAN's lowest form was chosen, another learned potential relaxed 64 distortions of the best so far, and r²SCAN relaxed 1 of the new forms that it gave. The lattice is the clean stack's. Every formation energy includes r²SCAN's step to a 4×4×1 mesh, which is −0.00 eV. The oxide's band edges are its bulk's in the same functional, lined up by the potential at its inner atoms. The cell is neutral, so any charge on the defect comes from the electrodes, whose Fermi level sets it. Every value is for this cell's 9.4 × 10¹³ defects per cm², with no correction to a lone defect. Inside the oxide that density favours smaller charges, lowers a positive defect's levels and raises a negative one's. No value has vibrations or temperature.", "known_errors": "Against 10 measured barriers for electrons, in stacks with stoichiometric interfaces, HSE06 was 1.34 eV off on average (42% of their size), mostly too low. That failed our check, as it did no better between like cases than predicting no change. Against 8 measured barriers for electrons, in stacks with oxidised interfaces, HSE06 was 0.80 eV off on average (25% of their size), mostly too low. That failed our check, as it did no better between like cases than predicting no change. A defect's shift of the barrier had the measured sign in 9 of 9 cases in HSE06, as a median over sites, though 7 of those medians were under 0.1 eV. No formation energy or size of a shift was checked. Where this model's barriers differ from a real gate's, a defect inside the oxide can take another charge there, and its energy differs by about its charge times that. In r²SCAN, doubling the cell's area (at one k-point) lowered the formation energies of charged defects inside the oxide by 0.07 to 0.21 eV in HfO₂ (four cases, averaging 3.5% of their mean size) and by 0.4 to 0.5 eV in SiO₂ (three, 23%). It moved two in amorphous Al₂O₃ by −0.1 and +0.7 eV, the second of which had rebuilt the small cell's glass, and two at an interface by up to 0.06 eV. A harder search, from other random starts, agreed within 0.02 eV in 22 of 23 sampled cases, and lowered one O vacancy in a glass by 1.4 eV (23%). Both used only PET-MAD. Further starts from another learned potential lowered 5 of 50 cases by over 0.1 eV, by a median of 0.4 eV (19%) and up to 4.8, and the method says whether this case had those. No search annealed, so a lower form can still be missed, above all in a glass.", "conventions": "A formation energy exchanges atoms with bcc W and bcc Mo. A solid element has its r²SCAN structure and no spin, and a hybrid's energy for a metal is a doubtful zero. Edges and peaks count from the Fermi level, and the near atoms' places from the defect, with z rising through the oxide from interface 1 to 2. The barrier runs from the Fermi level to the oxide's conduction edge. The bands' shift fades towards a far electrode because the two are shorted. The barrier's shift follows that of the bands back to the nearer interface, and a positive one raises the electrode's effective work function.", "the_site_in_the_clean_stack_in_r²SCAN": [{"atom": "Mo75", "bonds_angstrom": ["O 2.18", "O 2.22", "Mo 2.56", "Mo 2.64", "Mo 2.66", "Mo 2.68", "Mo 2.88", "Mo 3.07", "Mo 3.12", "Mo 3.14", "Mo 3.19"], "bader_charge": 0.45}], "formation_energy_eV": {"HSE06": 0.29, "LAK": 0.42, "r²SCAN": 0.31, "PBEsol": 0.25}, "electron_barrier_of_the_clean_interface_eV": {"HSE06": 1.72, "LAK": 1.47, "r²SCAN": 1.32, "PBEsol": 1.06}, "shift_of_that_barrier_eV": {"HSE06": -0.03, "LAK": -0.03, "r²SCAN": -0.02, "PBEsol": -0.02}, "agreement_of_the_functionals": {"formation_energy": "the same sign in all, with a spread of 0.17 eV, or 54% of its mean size", "shift_of_the_barrier": "within 0.02 eV of zero in some, with a spread of 0.01 eV"}, "relaxed_structure": {"r²SCAN": {"bonds_angstrom": {"W256": {"O76": 2.14, "O80": 2.19, "Mo60": 2.58, "Mo68": 2.65, "Mo74": 2.67, "Mo57": 2.68, "Mo71": 2.84, "Mo59": 3.08, "Mo70": 3.11, "Mo58": 3.11, "Mo72": 3.21}}, "largest_move_of_a_host_atom_angstrom": {"within 5 Å": 0.06, "beyond": 0.02}, "near_atoms_angstrom": {"W256": [0.0, 0.0, 0.0], "O76": [-1.17, -1.04, 1.46], "O80": [0.17, 1.13, 1.87], "Mo60": [-1.19, 0.93, -2.09], "Mo68": [0.28, 2.63, 0.05], "Mo74": [-0.2, -2.66, 0.21], "Mo57": [1.25, -1.06, -2.13], "Mo71": [2.77, 0.65, -0.1], "Mo63": [-2.87, -0.75, 0.17], "O244": [1.09, -2.11, 1.94], "Mo59": [-1.48, -1.76, -2.05], "Mo70": [2.41, -1.95, 0.16], "Mo58": [1.53, 1.64, -2.15], "Mo72": [-2.35, 2.19, -0.06], "Hf88": [0.02, -0.54, 3.18], "O81": [-3.23, 0.98, 1.25], "Hf84": [1.68, 2.36, 2.77]}}}, "other_minima_without_the_electronic_search": {"r²SCAN": [{"eV_higher": 0.26, "bonded_to": "ten Mo and one O"}]}, "electrons": {"HSE06": {"oxide_edges_nearest_the_defect_in_the_clean_stack_eV": {"valence": -3.96, "conduction": 1.72}, "bader_charges": {"W256": 0.47, "O76": -1.31, "O80": -1.35, "Mo60": 0.06, "Mo68": 0.39, "Mo74": 0.71, "Mo57": 0.07}, "their_changes_from_the_clean_stack": {"O76": 0.0, "O80": 0.0, "Mo60": 0.0, "Mo68": -0.01, "Mo74": -0.01, "Mo57": 0.0}, "spin_on_the_near_atoms_muB": 0.0, "shift_of_the_oxide's_bands_eV_by_distance_from_that_interface": {"4 Å": -0.02, "8 Å": -0.02, "11 Å": -0.01, "14 Å": -0.01, "17 Å": 0.0}}, "LAK": {"oxide_edges_nearest_the_defect_in_the_clean_stack_eV": {"valence": -3.34, "conduction": 1.47}, "bader_charges": {"W256": 0.41, "O76": -1.31, "O80": -1.36, "Mo60": 0.09, "Mo68": 0.39, "Mo74": 0.71, "Mo57": 0.09}, "their_changes_from_the_clean_stack": {"O76": 0.0, "O80": 0.0, "Mo60": 0.01, "Mo68": -0.01, "Mo74": -0.01, "Mo57": 0.0}, "spin_on_the_near_atoms_muB": 0.0, "shift_of_the_oxide's_bands_eV_by_distance_from_that_interface": {"4 Å": -0.02, "8 Å": -0.02, "11 Å": -0.01, "14 Å": -0.01, "17 Å": 0.0}}, "r²SCAN": {"oxide_edges_nearest_the_defect_in_the_clean_stack_eV": {"valence": -3.26, "conduction": 1.32}, "bader_charges": {"W256": 0.44, "O76": -1.28, "O80": -1.33, "Mo60": 0.06, "Mo68": 0.39, "Mo74": 0.72, "Mo57": 0.06}, "their_changes_from_the_clean_stack": {"O76": 0.0, "O80": 0.0, "Mo60": 0.01, "Mo68": -0.01, "Mo74": -0.01, "Mo57": 0.0}, "spin_on_the_near_atoms_muB": 0.0, "shift_of_the_oxide's_bands_eV_by_distance_from_that_interface": {"4 Å": -0.02, "8 Å": -0.02, "11 Å": -0.01, "14 Å": -0.01, "17 Å": 0.0}}, "PBEsol": {"oxide_edges_nearest_the_defect_in_the_clean_stack_eV": {"valence": -2.92, "conduction": 1.06}, "bader_charges": {"W256": 0.45, "O76": -1.22, "O80": -1.27, "Mo60": 0.04, "Mo68": 0.38, "Mo74": 0.69, "Mo57": 0.04}, "their_changes_from_the_clean_stack": {"O76": 0.0, "O80": 0.0, "Mo60": 0.0, "Mo68": -0.01, "Mo74": -0.01, "Mo57": 0.0}, "spin_on_the_near_atoms_muB": 0.0, "shift_of_the_oxide's_bands_eV_by_distance_from_that_interface": {"4 Å": -0.02, "8 Å": -0.01, "11 Å": -0.01, "14 Å": 0.0, "17 Å": 0.0}}}, "run_times": ["search of the defect's forms with the learned potential PET-MAD (255 atoms): 224 s on 16 vCPUs (AMD EPYC).", "relaxation with r²SCAN, 3 runs (255 atoms): 154 to 496 s each on 16 vCPUs (AMD EPYC, AMD EPYC 9755).", "single point with r²SCAN, 4 runs (255 atoms): 282 to 1,104 s each on 32 vCPUs (AMD EPYC, Intel Xeon).", "relaxations with a learned potential, and not DFT (255 atoms): 12 s on one shared H100.", "single point with HSE06, 2 runs (255 atoms): 253 to 296 s each on one H100.", "run in the DFT code that needed a larger machine (255 atoms): 1,962 s on 60 vCPUs (AMD EPYC).", "single point with LAK, 2 runs (255 atoms): 1,455 to 4,031 s each on 32 vCPUs (AMD EPYC, Intel Xeon).", "single point with PBEsol, 2 runs (255 atoms): 464 to 1,158 s each on 32 vCPUs (AMD EPYC, Intel Xeon)."]}